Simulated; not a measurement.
{"formula": "AuAsSe", "space_group": "P1", "property": "optical response and colour of a metal", "method": {"name": "r²SCAN", "program": "dft", "known_error": "In our tests on 21 metals, its reflectance near 633 nm missed the measured one by 4 percentage points in the median, but by 19 to 28 in copper, TiN and AuAl₂, and in an earlier test by 38 in VN."}, "notes": ["The spectrum is that of independent particles, without local fields or spin–orbit coupling. The free electrons' damping isn't calculated, but taken as 0.1 eV. The transitions between bands are smeared by 0.1 eV, and their lifetimes, which would smooth peaks and dips, are left out.", "The lowest plasmon is taken as the first energy at which ε₁ rises through zero with an ε₂ under 2, or under 5 if that zero is sharp. The strongest peak of energy loss can lie far higher. Over 8 eV ε₁ often grazes zero, so the plasmon can be many eV wide, and another zero could have counted. Its energy hasn't been tested against measurement.", "The remaining notes are on the crystal's structure and ground state.", "The crystal lies 107 meV per atom above another structure of this formula, one from our own calculations in space group Pbca."], "caution": "Some of these results are doubtful; see the notes after them.", "structure": {"cell": {"a": 4.56, "b": 5.484, "c": 5.929, "alpha": 91.88, "beta": 108.95, "gamma": 102.67}, "sites": [["Au", "1a", 0, 0, 0], ["Au", "1a", 0.3057, 0.5525, 0.6572], ["As", "1a", 0.2543, 0.0371, 0.6865], ["As", "1a", 0.5389, 0.5416, 0.338], ["Se", "1a", 0.0589, 0.5144, 0.9878], ["Se", "1a", 0.7668, 0.9905, 0.3393]], "relaxed_in": "r²SCAN", "starting_structure": "a calculated one from the Alexandria database"}, "values": {"unscreened_plasma_energy_of_free_electrons_eV": 4.7, "least_unscreened_plasma_energy_over_polarisations_eV": 1.46, "polarisation_of_plasmon_and_onset": "in the direction in which the crystal conducts best", "lowest_plasmon_eV": 16.74, "interband_onset_eV": null, "reflectance_percent": {"450 nm": 40, "550 nm": 45, "633 nm": 48, "650 nm": 49}, "permittivity_at_633_nm": {"ε1": 4.5, "ε2": 8.4}, "dip_in_reflectance": {"wavelength_nm": 400, "reflectance_percent": 38}, "interband_ε2": {"0.5 eV": 17, "0.75 eV": 11, "1 eV": 6.8, "1.25 eV": 8.1, "1.5 eV": 10, "2 eV": 8.1, "3 eV": 11, "5 eV": 9.9}, "colour_CIELAB": {"L*": 73, "a*": 1, "b*": 6, "C*": 6}, "sunlight_absorbed_by_an_opaque_piece_percent": 50, "daylight_through_a_10_nm_film_percent": 37, "width_of_hyperbolic_range_eV": 1.69, "absorption_of_a_small_sphere_in_water_um2_per_um3": {"400 to 700 nm": 16, "700 to 1350 nm": 3.1}, "mean_interband_ε2_from_800_to_2500_nm": 10}, "ground_state": {"method": "r²SCAN", "program": "dft", "energy_above_hull_meV_per_atom": 107, "magnetic_order": "none"}, "notes_on_the_results": {"notes": ["A reflectance is a flat surface's at normal incidence, and the colour is that of its mirror reflection in daylight. They and ε are means over polarisations. The film is free-standing, and the sunlight is AM1.5G. The sphere is far smaller than the wavelength, and a value for a range is a mean over photon energy. The dip is the lowest clear local minimum from 390 to 750 nm, and its place is only rough.", "The crystal is so anisotropic that the film is calculated from the whole tensor of ε, and not from its mean. The film's value is the daylight that passes through flat grains which are much wider than the wavelength, averaged over all their orientations, for unpolarised light that falls face on. A single crystal 10 nm thick would pass 27 to 44%, depending on its orientation. A film whose grains are far smaller than its thickness would pass 38%, by Bruggeman's effective medium. We haven't tested either model of the grains against a measured film, and grains of a size between them can give a value outside both.", "The free electrons' plasma energy is 4.70 eV (7.7 along b, 2.1 at 45° from c and 1.5 at 29° from a). The plasmon is given for light polarised in the direction in which the crystal conducts best. That polarisation's ε₁ first rises through zero at 2.88 eV, but with an ε₂ of 6.3 that is too damped to count as a plasmon. The lowest zero that is sharp, or has little loss, is the plasmon at 16.74 eV.", "Up to 8 eV, the mean ε₂ of the transitions between bands has local peaks of 17 at 0.5 eV, 10 at 1.5 eV and 14 at 3.7 eV. For light polarised in the direction in which the crystal conducts best, the ε₂ of the transitions between bands is already over 1 at 0.3 eV, the lowest energy that is looked at, so no onset is given. A clear window, in which it stays under 1 just above the plasmon, is looked for only where the plasmon lies under 5 eV.", "At 633 nm, by axis, ε is −9.2 + 7.6i at 5° from b, 8.6 + 13i at 23° from c and 14 + 4.8i at 44° from a. Depending on the polarisation, the reflectance runs from 35 to 69%, a contrast of 34 points.", "The absorption of a small sphere of it in water has no strong, clear peak between 0.5 and 5 eV, but rises to 54 μm² per μm³ by 5 eV. The sphere's plasmon needs ε₁ near −3.5 and a small ε₂.", "From 0.43 eV to 2.12 eV the crystal is hyperbolic: ε₁ is negative for one polarisation and positive for another, and in both larger in size than ε₂. The loss matters least at 1.48 eV, where ε is −21 + 7.2i along b and 11 + 3.9i at 39° from a. Its lower end is set by the positive ε₁, and just beyond it ε is 8.9 + 9.2i at 31° from c. Its upper end is set by the negative ε₁, and just beyond it ε is −7.0 + 7.0i at 5° from b.", "r²SCAN puts the filled d bands of Au too high, so any transitions from them begin too low, in a true metal by some tenths of an eV. Its free electrons move almost only along one direction. Such a metal often opens a gap by a Peierls distortion, which needs a larger cell or less symmetry than the relaxation allows."]}, "run_times": {"this_property": ["r²SCAN single point with independent-particle optics (6 atoms, 490 k-points, 90 bands, k·p interpolation between the k-points): 80 s on 16 vCPUs (Intel Xeon)."]}}